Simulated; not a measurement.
{"formula": "MgZr4Ir5", "space_group": "P4/mmm", "property": "plasma frequency and Fermi velocity", "method": {"name": "r²SCAN", "program": "The DFT code and BoltzTraP2 26.3.1", "known_error": "In our tests on 28 metals, its plasma frequencies missed the measured ones by 13% in the median and were mostly too high, most of all in the magnets Fe and FeSn, at 1.7 and 2.6 times the measured."}, "notes": ["BoltzTraP2 interpolated the bands from 795 irreducible k-points. The sums over the Fermi surface are at 300 K, without spin–orbit coupling. The plasma frequency is Drude's, unscreened. All electrons are taken to have one mean free path λ, which isn't calculated. Correlations that make electrons heavier are left out."], "values": {"plasma_frequency_eV": 5.22, "rms_fermi_velocity_1e5_m_per_s": 5.77, "resistivity_times_mean_free_path_1e-16_ohm_m2": 10.7, "lowest_plasma_frequency_eV": 1.68, "highest_plasma_frequency_eV": 6.28, "resistivity_times_mean_free_path_along_best_axis_1e-16_ohm_m2": 7.43, "resistivity_times_mean_free_path_along_worst_axis_1e-16_ohm_m2": 93.6}, "structure": {"cell": {"a": 3.349, "c": 15.457}, "sites": [["Mg", "1a", 0, 0, 0], ["Zr", "2g", 0, 0, 0.1916], ["Zr", "2g", 0, 0, 0.3982], ["Ir", "1d", 0.5, 0.5, 0.5], ["Ir", "2h", 0.5, 0.5, 0.0986], ["Ir", "2h", 0.5, 0.5, 0.2978]], "relaxed_in": "r²SCAN", "starting_structure": "a calculated one from the Alexandria database"}, "ground_state": {"method": "r²SCAN", "program": "dft", "energy_above_hull_meV_per_atom": 87, "magnetic_order": "none"}, "notes_on_the_results": {"notes": ["The plasma frequency is 6.28 eV in the ab plane and 1.68 along c, with a root mean square of 5.22. On their own k-mesh, these sums have 0.54 states per eV and atom at the Fermi level.", "The resistivity times λ is 7.43 × 10⁻¹⁶ Ω m² in the ab plane and 93.6 along c, with a harmonic mean of 10.7."]}, "run_times": {"this_property": ["r²SCAN single point with band energies (10 atoms, 288 k-points, bands at 56 k-points): 24 s on 4 vCPUs (Intel Xeon).", "r²SCAN single point with band energies, 6 runs (10 atoms, 288 k-points): from 11 s (bands at 304 k-points) to 36 s (bands at 320 k-points) on 16 vCPUs, summing to 2.2 min.", "BoltzTraP2, band interpolation and Boltzmann transport, 4 runs (10 atoms, 8 bands): from 7 s (56 irreducible k-points) to 10 s (795 irreducible k-points) on 4 vCPUs (Intel Xeon), summing to 31 s.", "Together these used 39 vCPU-minutes."]}}